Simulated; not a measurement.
{"material": "amorphous SiO₂/largely crystalline HfO₂ with an oxide layer of 75% Nd and 25% In", "family": "dipole layers between amorphous silica and largely crystalline hafnia", "design": {"dopant": "In", "codopant": "Nd", "share": 75}, "added_cations_1e14_per_cm2": {"In": 1.81, "Nd": 5.44}, "method": "Learned potentials made this structure. NEP89 quenched the two films, and PET-MAD relaxed them, and then, with every mass set to 25 u, melted the middle of the stack at 5000 K, held it at 3200 K for 4.5 ps, cooled it to 1400 K in 9 ps and then to 100 K, and relaxed it. r²SCAN in our DFT code at 500 eV (PAW, Γ point, dipole correction) then relaxed it for up to 12 steps, towards 0.12 eV/Å. Atoms tagged 0 stayed where the potentials put them, and those tagged 2 moved as one body. The undoped stacks' and crystalline oxides' values were calculated beforehand in our DFT code, with the same PAW files. A threshold shift is the vacuum step of a blank, which is the same stack with a layer of HfO₂, less this stack's. The learned potential is poor for open 4f shells, so it melted La in place of Nd, and only the DFT relaxation tells the two apart. There Nd is trivalent, with its 4f electrons held in the core, so their levels are left out of the gap.", "check_against_measurements": "This method missed its check: for six elements, differences between mean shifts were 0.32 V off, where 0.25 was allowed and predicting no change gives 0.44. That supports a large change's direction, and not its size. The other quantities are unchecked. No measured shift was compared for In. No measured shift was compared for Nd.", "limits": "There is no silicon channel, gate metal or fixed charge, and the layer was put at the interface by hand. The potentials have no explicit long-range electrostatics. PET-MAD's energies favour large dipoles more than r²SCAN's do, so it probably exaggerates differences between layers. The slab's free faces can set its gap. The melt's height is fixed by an assumed volume for each oxide, which the added thickness mostly repeats.", "note": "This is one small glass. Its step scatters from glass to glass by 0.6 to 1.2 V, depending on the layer, so only the mean of many is a prediction. A state's shares are as our DFT code divides it among the atoms, and another division would give other shares.", "caution": "Some of these results are doubtful; see the notes after them.", "zero_of_the_shifts": "The blank only adds HfO₂ to HfO₂, which should shift nothing, yet its vacuum step lies 0.26 ± 0.05 V from that of the stack with no layer, for an unknown cause. So the zero of these shifts is unsure by about that much, and those from the blank were mostly more negative than the measured ones.", "threshold_shift_of_all_cells_V": {"mean": -0.506, "standard_error": 0.07, "cells": 128, "mean_from_the_stack_with_no_layer": -0.242}, "r2SCAN": {"vacuum_step_hafnia_less_silica_eV": -2.022, "slab_gap_eV": 3.687, "highest_filled_state_shares": {"O": 0.95, "Si": 0.03, "Hf": 0.0, "Nd": 0.02, "In": 0.0}, "lowest_empty_state_shares": {"O": 0.42, "Si": 0.0, "Hf": 0.56, "Nd": 0.02, "In": 0.0}, "threshold_shift_V": 0.521, "largest_force_left_eV_per_angstrom": 0.1, "dopants": {"In": {"effective_coordination_number": 4.74, "oxygen_bond_angstrom": 2.12, "share_of_its_oxygens_on_Si": 0.33, "share_of_its_oxygens_on_Hf": 0.78}, "Nd": {"effective_coordination_number": 5.2, "oxygen_bond_angstrom": 2.37, "share_of_its_oxygens_on_Si": 0.37, "share_of_its_oxygens_on_Hf": 0.83}}, "Si_O_Si_bridges": 40, "oxygens_on_one_Si": 16, "O_O_bonds": 0}, "structure_from_the_learned_potentials": {"cell_angstrom": [10.5, 10.5, 29.0], "elements": "O Si O O O O Si O O O Si O O O Si O O Si O Si O Si O O O Si O Si Si O Si Si O O O O Si O O O O O Si O O O O O Si Si Si Si O O O O O O O O Si O O Si Si Si O O Si O Si O O Hf O Hf Hf Hf Hf O Hf O Hf Hf O O Hf O Hf O Hf O Hf O O Hf O O O Hf O Hf O O O O O O O O O O Hf O O O O O O O O O O O Hf Hf Hf O Hf O O Hf O O O O Hf O Hf O Hf O O O Nd O In Nd O O O Nd In O O Nd O Nd O O Nd O O O", "tags": "01010000100110100100010101110100001000111101111011010101101111101001001111221122122112121211222211111221222112212122211112221221111212111222212111111111111111111111", "positions_angstrom": [[2.121, 7.28, 5.116], [6.407, 9.464, 9.578], [10.264, 1.556, 7.85], [3.496, 5.97, 13.869], [2.691, 8.242, 7.605], [8.355, 8.876, 6.67], [4.831, 10.38, 5.999], [0.05, 10.174, 5.89], [6.58, 3.226, 9.305], [6.27, 8.581, 8.238], [0.687, 0.964, 6.627], [5.762, 7.753, 12.174], [1.294, 2.338, 9.83], [10.127, 7.461, 5.487], [1.669, 7.515, 11.435], [0.096, 8.623, 7.902], [5.405, 4.219, 6.265], [6.198, 4.802, 9.654], [1.073, 3.748, 7.455], [0.381, 2.865, 8.61], [3.674, 9.359, 5.421], [2.429, 1.762, 10.806], [3.021, 3.514, 5.592], [7.544, 8.718, 10.489], [0.8, 4.905, 5.132], [5.943, 5.361, 16.984], [5.635, 6.274, 18.299], [4.734, 3.388, 11.805], [0.868, 6.426, 5.699], [5.286, 4.683, 11.01], [1.425, 3.586, 5.88], [3.498, 0.993, 8.222], [4.831, 1.484, 5.525], [4.603, 10.494, 7.592], [6.77, 0.557, 9.529], [6.742, 6.724, 6.508], [9.913, 8.779, 6.44], [4.023, 2.496, 7.824], [3.33, 0.831, 9.802], [8.678, 4.309, 12.654], [5.669, 2.074, 11.494], [2.0, 0.991, 12.135], [6.857, 8.356, 6.752], [0.506, 8.397, 12.053], [7.676, 9.441, 13.01], [7.112, 6.141, 16.219], [7.486, 5.692, 9.904], [1.055, 6.288, 7.318], [1.932, 5.471, 13.638], [4.816, 5.068, 14.237], [1.317, 7.613, 8.208], [7.327, 8.167, 12.004], [0.813, 2.128, 5.477], [3.118, 8.172, 11.842], [2.126, 0.716, 7.369], [4.714, 9.998, 12.906], [7.587, 2.029, 13.707], [6.137, 9.443, 5.756], [9.819, 3.852, 9.277], [1.423, 7.289, 9.813], [4.614, 8.843, 11.776], [3.257, 3.082, 11.264], [1.566, 5.989, 12.088], [5.452, 5.758, 6.879], [6.84, 1.983, 10.321], [3.242, 7.932, 6.087], [4.287, 6.706, 6.272], [4.957, 9.311, 10.287], [4.372, 2.923, 6.281], [5.309, 5.519, 8.485], [8.653, 2.65, 12.658], [8.396, 7.029, 12.429], [8.219, 2.156, 11.142], [4.25, 0.818, 16.496], [2.494, 3.468, 21.863], [4.244, 4.882, 22.349], [5.774, 7.575, 19.794], [6.097, 3.724, 19.719], [4.244, 10.13, 22.363], [5.998, 5.994, 22.069], [6.091, 0.567, 19.563], [9.493, 3.465, 21.867], [0.744, 4.88, 22.349], [2.751, 2.95, 19.44], [4.109, 4.814, 20.241], [2.494, 0.742, 22.067], [9.454, 5.734, 19.632], [4.243, 8.756, 23.834], [9.498, 8.841, 19.553], [7.74, 3.507, 23.822], [2.387, 6.055, 19.713], [1.018, 6.186, 14.745], [9.495, 2.214, 23.451], [2.493, 8.716, 21.879], [4.24, 3.51, 23.82], [0.745, 10.128, 22.363], [4.733, 2.268, 19.823], [8.115, 7.361, 19.586], [2.373, 4.64, 18.312], [8.134, 5.75, 14.291], [10.114, 2.071, 12.949], [7.746, 4.88, 22.353], [0.744, 6.314, 23.88], [9.572, 4.803, 18.02], [4.245, 1.071, 23.88], [5.991, 3.47, 21.865], [5.992, 8.718, 21.88], [8.807, 7.545, 14.995], [6.309, 3.932, 17.693], [0.745, 1.07, 23.881], [0.747, 3.509, 23.82], [0.893, 2.343, 19.757], [2.494, 7.461, 23.458], [2.939, 0.922, 14.882], [7.75, 6.314, 23.883], [9.494, 0.737, 22.072], [5.996, 0.743, 22.069], [7.446, 2.229, 19.819], [7.7, 4.889, 20.29], [5.376, 9.655, 15.44], [0.551, 7.385, 19.424], [9.495, 5.992, 22.065], [9.492, 8.714, 21.878], [4.244, 6.316, 23.878], [1.344, 1.86, 13.884], [7.743, 10.128, 22.365], [5.994, 2.218, 23.45], [5.565, 1.761, 15.245], [9.565, 1.604, 19.861], [8.024, 10.268, 20.211], [9.294, 1.446, 17.953], [2.495, 2.219, 23.449], [3.135, 9.569, 16.894], [2.493, 5.995, 22.064], [1.766, 3.859, 13.891], [0.351, 10.29, 20.135], [6.356, 0.349, 14.053], [7.744, 1.069, 23.884], [9.496, 7.461, 23.458], [0.744, 8.756, 23.834], [5.996, 7.463, 23.46], [3.024, 1.61, 17.98], [7.74, 8.754, 23.836], [4.378, 10.198, 20.29], [7.275, 8.574, 16.56], [6.14, 9.07, 18.716], [9.697, 8.742, 13.597], [2.546, 9.678, 19.091], [5.941, 0.974, 17.683], [4.785, 4.96, 15.886], [0.752, 5.009, 20.346], [7.632, 2.446, 16.279], [10.023, 0.261, 16.307], [3.724, 7.569, 19.641], [9.473, 9.192, 17.624], [0.52, 4.352, 16.322], [8.892, 4.26, 15.35], [9.492, 5.446, 10.704], [7.98, 0.095, 15.513], [0.545, 9.959, 14.627], [2.89, 9.168, 14.58], [4.649, 3.683, 13.397], [0.382, 2.078, 15.703], [6.23, 5.665, 13.825]]}, "structure_after_r2SCAN": {"cell_angstrom": [10.5, 10.5, 29.0], "elements": "O Si O O O O Si O O O Si O O O Si O O Si O Si O Si O O O Si O Si Si O Si Si O O O O Si O O O O O Si O O O O O Si Si Si Si O O O O O O O O Si O O Si Si Si O O Si O Si O O Hf O Hf Hf Hf Hf O Hf O Hf Hf O O Hf O Hf O Hf O Hf O O Hf O O O Hf O Hf O O O O O O O O O O Hf O O O O O O O O O O O Hf Hf Hf O Hf O O Hf O O O O Hf O Hf O Hf O O O Nd O In Nd O O O Nd In O O Nd O Nd O O Nd O O O", "tags": "01010000100110100100010101110100001000111101111011010101101111101001001111221122122112121211222211111221222112212122211112221221111212111222212111111111111111111111", "positions_angstrom": [[2.121, 7.28, 5.116], [6.475, 9.535, 9.511], [10.264, 1.556, 7.85], [3.469, 5.967, 13.76], [2.691, 8.242, 7.605], [8.355, 8.876, 6.67], [4.831, 10.38, 5.999], [0.05, 10.174, 5.89], [6.628, 3.279, 9.277], [6.27, 8.581, 8.238], [0.687, 0.964, 6.627], [5.915, 7.704, 12.006], [1.308, 2.342, 9.819], [10.127, 7.461, 5.487], [1.765, 7.439, 11.418], [0.096, 8.623, 7.902], [5.405, 4.219, 6.265], [6.214, 4.835, 9.654], [1.073, 3.748, 7.455], [0.381, 2.865, 8.61], [3.674, 9.359, 5.421], [2.42, 1.724, 10.79], [3.021, 3.514, 5.592], [7.672, 8.813, 10.365], [0.8, 4.905, 5.132], [5.96, 5.349, 16.885], [5.65, 6.035, 18.338], [4.746, 3.362, 11.775], [0.868, 6.426, 5.699], [5.271, 4.665, 10.98], [1.425, 3.586, 5.88], [3.498, 0.993, 8.222], [4.831, 1.484, 5.525], [4.603, 10.494, 7.592], [6.818, 0.622, 9.411], [6.742, 6.724, 6.508], [9.913, 8.779, 6.44], [4.023, 2.496, 7.824], [3.33, 0.804, 9.796], [8.68, 4.331, 12.564], [5.689, 2.058, 11.428], [1.958, 0.914, 12.088], [6.857, 8.356, 6.752], [0.895, 8.424, 12.332], [7.727, 9.458, 12.875], [7.074, 6.227, 16.157], [7.479, 5.748, 9.934], [1.055, 6.288, 7.318], [1.916, 5.421, 13.576], [4.814, 5.106, 14.152], [1.317, 7.613, 8.208], [7.45, 8.191, 11.842], [0.813, 2.128, 5.477], [3.288, 7.953, 11.645], [2.126, 0.716, 7.369], [4.68, 9.847, 12.869], [7.55, 2.064, 13.631], [6.137, 9.443, 5.756], [9.803, 3.828, 9.268], [1.328, 7.301, 9.831], [4.709, 8.749, 11.686], [3.256, 3.022, 11.295], [1.52, 5.909, 12.018], [5.452, 5.758, 6.879], [6.871, 2.013, 10.256], [3.242, 7.932, 6.087], [4.287, 6.706, 6.272], [5.06, 9.402, 10.277], [4.372, 2.923, 6.281], [5.309, 5.519, 8.485], [8.644, 2.668, 12.599], [8.569, 7.101, 12.289], [8.242, 2.141, 11.093], [4.235, 0.616, 16.335], [2.445, 3.401, 21.649], [4.196, 4.816, 22.135], [5.695, 7.609, 19.612], [6.031, 3.758, 19.479], [4.195, 10.063, 22.148], [5.95, 5.928, 21.854], [6.039, 0.566, 19.367], [9.444, 3.398, 21.653], [0.695, 4.813, 22.135], [2.666, 2.791, 19.242], [4.012, 4.735, 20.039], [2.445, 0.676, 21.852], [9.399, 5.736, 19.446], [4.194, 8.689, 23.62], [9.49, 8.797, 19.361], [7.691, 3.44, 23.607], [2.364, 5.925, 19.465], [0.99, 6.117, 14.683], [9.446, 2.147, 23.236], [2.444, 8.649, 21.665], [4.192, 3.444, 23.605], [0.696, 10.061, 22.148], [4.705, 2.242, 19.608], [8.057, 7.367, 19.409], [2.295, 4.458, 18.085], [8.132, 5.762, 14.203], [10.1, 2.105, 12.932], [7.697, 4.813, 22.138], [0.695, 6.247, 23.665], [9.539, 4.859, 17.83], [4.196, 1.004, 23.665], [5.942, 3.403, 21.651], [5.943, 8.651, 21.665], [8.823, 7.546, 14.88], [6.355, 3.862, 17.447], [0.696, 1.003, 23.666], [0.698, 3.442, 23.605], [0.784, 2.301, 19.585], [2.446, 7.394, 23.244], [2.94, 0.866, 14.762], [7.701, 6.247, 23.668], [9.445, 0.67, 21.857], [5.947, 0.676, 21.854], [7.374, 2.226, 19.65], [7.678, 4.831, 20.091], [5.437, 9.599, 15.355], [0.508, 7.366, 19.209], [9.447, 5.926, 21.85], [9.444, 8.647, 21.663], [4.195, 6.248, 23.664], [1.34, 1.832, 13.828], [7.694, 10.061, 22.15], [5.946, 2.151, 23.235], [5.502, 1.671, 15.089], [9.442, 1.582, 19.681], [7.98, 10.247, 20.0], [9.165, 1.482, 17.766], [2.446, 2.152, 23.234], [3.053, 9.386, 16.642], [2.444, 5.928, 21.849], [1.788, 3.819, 13.83], [0.35, 10.226, 19.934], [6.353, 0.305, 13.937], [7.696, 1.002, 23.67], [9.447, 7.394, 23.244], [0.696, 8.689, 23.62], [5.947, 7.396, 23.246], [2.957, 1.307, 17.927], [7.691, 8.688, 23.621], [4.36, 10.064, 20.066], [7.324, 8.593, 16.413], [6.097, 8.999, 18.435], [9.714, 8.779, 13.518], [2.481, 9.532, 18.861], [5.924, 0.966, 17.503], [4.762, 5.04, 15.802], [0.701, 4.991, 20.135], [7.56, 2.378, 16.087], [10.021, 0.302, 16.214], [3.649, 7.484, 19.348], [9.45, 9.196, 17.447], [0.444, 4.333, 16.176], [8.8, 4.249, 15.252], [9.495, 5.423, 10.663], [8.001, 0.091, 15.354], [0.525, 10.062, 14.507], [2.741, 9.161, 14.302], [4.687, 3.69, 13.363], [0.45, 2.094, 15.665], [6.229, 5.713, 13.736]]}, "notes_on_the_results": {"known_limit": "Where our DFT code holds a lanthanide's 4f shell in the core, it uses pslibrary's PAW files with an added f projector. That projector was set by agreement with VASP, so a repeat in VASP isn't wholly independent. "}, "run_times": ["melt and quench of 2 cells with the learned potential PET-MAD, 64 runs (164 atoms): 2,383 to 6,488 s each on 4 vCPUs (AMD EPYC, Intel Xeon).", "r²SCAN relaxation in our DFT code, 128 runs (164 atoms): 178 to 1,226 s each on 16 vCPUs (AMD EPYC, Intel Xeon).", "HSE06 single point in our DFT code, 4 runs (164 atoms): 500 to 1,017 s each on 16 vCPUs (AMD EPYC, Intel Xeon)."]}